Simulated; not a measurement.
{"formula": "Rb2Tl3NpO6", "space_group": "C2/m", "property": "electric field gradients and quadrupole couplings", "method": {"name": "r²SCAN", "program": "dft", "known_error": "In our tests on 74 crystals, 83 quadrupole couplings of various elements lay typically 10% from the measured ones, and within 25% four times in five, though small ones can be far off."}, "notes": ["The gradients are for atoms at rest. Vzz is the tensor's principal value of largest size. A coupling is the size of eQVzz/h, for the isotope's tabulated quadrupole moment Q (Stone, IAEA, INDC(NDS)-0833, 2021). A site's number counts its element's sites in the structure's order. The gradients are calculated with harder PAW data than usual, which can change the gradients at elements other than Np by about a tenth.", "Spin–orbit coupling is left out, which can move the gradients at and beside Tl and Np. In our tests it moved some heavy elements' by next to nothing, and Bi's in Bi₂Se₃ by over half.", "The remaining notes are on the crystal's structure and ground state.", "Where empty 5f levels set the gap, that in r²SCAN can be far narrower than a hybrid functional's, and we haven't tested it against measurement.", "With spin–orbit coupling a gap in r²SCAN is usually too narrow, so it needn't be nearer the real one than the gap without."], "caution": "Some of these results are doubtful; see the notes after them.", "structure": {"cell": {"a": 6.763, "b": 12.078, "c": 6.382, "beta": 108.83}, "sites": [["Rb", "4g", 0, 0.172, 0], ["Tl", "2c", 0, 0, 0.5], ["Tl", "4h", 0, 0.3515, 0.5], ["Np", "2b", 0, 0.5, 0], ["O", "4i", 0.3284, 0, 0.2379], ["O", "8j", 0.185, 0.3858, 0.1765]], "relaxed_in": "r²SCAN", "starting_structure": "a calculated one from the Alexandria database"}, "values": {"sites": {"Rb": {"Vzz_1e21_V_per_m2": 5.44, "asymmetry": 0.43, "isotope": "87Rb", "quadrupole_coupling_size_MHz": 17.6, "highest_NQR_line_MHz": 9.05}, "Tl1": {"Vzz_1e21_V_per_m2": -12.3, "asymmetry": 0.98}, "Tl2": {"Vzz_1e21_V_per_m2": -22.0, "asymmetry": 0.86}, "Np": {"Vzz_1e21_V_per_m2": -35.0, "asymmetry": 0.17, "Vzz_axis": "towards a neighbouring O"}, "O1": {"Vzz_1e21_V_per_m2": -1.76, "asymmetry": 0.9, "isotope": "17O", "quadrupole_coupling_size_MHz": 1.09, "highest_NQR_line_MHz": 0.293}, "O2": {"Vzz_1e21_V_per_m2": 2.79, "asymmetry": 0.57, "isotope": "17O", "quadrupole_coupling_size_MHz": 1.73, "highest_NQR_line_MHz": 0.49}}}, "ground_state": {"method": "r²SCAN", "program": "dft", "energy_above_hull_meV_per_atom": 67, "magnetic_order": "none"}, "notes_on_the_results": {"notes": ["Where the asymmetry is near 1, Vzz's sign and axis say little."]}, "run_times": {"this_property": ["r²SCAN single point with electric field gradients (12 atoms, 180 k-points, 800 eV cutoff): 84 s on 4 vCPUs (Intel Xeon)."]}}